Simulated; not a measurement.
{"formula": "La3Gd5O12", "space_group": "I2_12_12_1", "property": "piezoelectric response", "method": {"name": "r²SCAN, from the Berry phases and stresses of strained cells, the Born charges and the vibrations at Γ, at 0 K, with those charges from Berry phases, and with the electronic permittivity in HSE06, in its magnetic order", "program": "dft", "known_error": "In our tests of r²SCAN on three crystals like wurtzite, d₃₃ was 2 to 20% from the measured one, and a soft crystal's coefficients, or those whose electrons' and atoms' parts largely cancel, can be much further off; none of those tests was on a magnet."}, "notes": ["Perturbation theory here doesn't take r²SCAN with spin, so the electronic permittivity, on which k² and g rest in part, is HSE06's. In our tests HSE06's electronic permittivity was 5% below the measured one in MnO, and 7 to 25% below PBEsol+U's in four oxides.", "The coefficients are the independent ones of one domain, in Voigt's notation, with x along a and y in the plane of a and b. e is for a held strain, and d for a free crystal. Both change sign in the inverted crystal.", "The remaining notes are on the crystal's structure and ground state.", "The gap in r²SCAN is typically 20 to 30% too narrow, by our tests.", "r²SCAN can choose the wrong magnetic order, or give one to a crystal that really has none."], "caution": "Some of these results are doubtful; see the notes after them.", "values": {"largest_longitudinal_e_C_per_m2": 0.02, "largest_longitudinal_d_pC_per_N": 0.2, "largest_shear_d_pC_per_N": 0.4, "size_of_hydrostatic_d_pC_per_N": 0.0, "largest_longitudinal_g_mV_m_per_N": 1.1, "largest_thickness_coupling_k2_percent": 0.0, "largest_shear_thickness_coupling_k2_percent": 0.0, "largest_clamped_film_e31f_C_per_m2": 0.02, "largest_harvesting_figure_GPa": 0.0, "e_C_per_m2": {"e14": -0.02, "e25": 0.0, "e36": -0.02}, "d_pC_per_N": {"d14": -0.3, "d25": -0.1, "d36": -0.4}, "elastic_constants_GPa": {"C11": 190, "C12": 106, "C13": 107, "C22": 187, "C23": 106, "C33": 191, "C44": 60.7, "C55": 60.3, "C66": 58.7}}, "structure": {"cell": {"a": 11.013, "b": 11.004, "c": 11.021}, "sites": [["La", "4a", 0.0259, 0, 0.25], ["La", "8d", 0.2456, 0.248, 0.747], ["Gd", "4a", 0.5291, 0, 0.25], ["Gd", "4b", 0.25, 0.0315, 0], ["Gd", "4b", 0.25, 0.5278, 0], ["Gd", "4c", 0, 0.25, 0.4737], ["Gd", "4c", 0, 0.25, 0.9696], ["O", "8d", 0.1031, 0.355, 0.6204], ["O", "8d", 0.1104, 0.1524, 0.1169], ["O", "8d", 0.1187, 0.1044, 0.8536], ["O", "8d", 0.1246, 0.3897, 0.3583], ["O", "8d", 0.1464, 0.1199, 0.3989], ["O", "8d", 0.1462, 0.3803, 0.8935]], "relaxed_in": "r²SCAN", "starting_structure": "a guess, made by putting other elements into another crystal's structure, and relaxing or resizing it with learned potentials"}, "ground_state": {"method": "r²SCAN", "program": "dft", "energy_above_hull_meV_per_atom": 14, "magnetic_order": "ferrimagnetic", "kind_of_order_is_decided_in_this_method": false}, "notes_on_the_results": {"notes": ["The longitudinal e is largest in size along (x, y, z) = (0.58, 0.58, 0.58), at −0.02 C/m². Of that, +0.02 comes from the electrons with the atoms held, and −0.04 from the atoms' shifts.", "A plate's most nearly longitudinal thickness vibration has a coupling k² of under 0.1%, however the plate is cut. A shear thickness vibration's k² is under 0.1% in any cut.", "In a film that its substrate holds in the plane, the transverse coefficient e₃₁,f, which is the charge on its faces for a stretch in the plane, is up to 0.02 C/m² in size, with the film's normal along (x, y, z) = (0.50, 0.59, 0.64). The harvesting figure e₃₁,f²/ε is under 0.1 GPa.", "In size, the largest longitudinal d is 0.2 pC/N, along (x, y, z) = (0.58, 0.58, 0.58). The largest voltage coefficient g of a plate with electrodes on its faces, which is d over the free crystal's permittivity, both along its normal, is 1.1 mV m/N, along (x, y, z) = (0.58, 0.58, 0.58). The largest shear coefficient of any cut is 0.4 pC/N in size, with the field along c, and the shear in the plane normal to the field. The crystal isn't polar, so an equal pressure on all sides gives no polarisation.", "No total e here reaches 0.1 C/m², and two programs' values can differ by 0.02 C/m², so e and the figures that follow from it are rough.", "For comparison, the crystal was relaxed again and calculated wholly in PBEsol. Its volume there is 2.4% smaller. Its gap on the k-mesh is then 3.26 eV. That gives a largest longitudinal e of 0.02 C/m² and d of 0.2 pC/N. That relaxation, and any run in PBEsol with phonons or Berry phases, count in this record's times, but not in its values.", "The remaining notes are on the crystal's structure and ground state.", "The magnetic order is undecided, since the lowest states are too close to rank with confidence.", "The gap depends on the order: in r²SCAN and on the same k-points, another state, with opposed spins and no net moment, has a gap that is 0.05 eV wider."]}, "run_times": {"this_property": ["r²SCAN finite-difference Γ-point phonons with their ground state (40 atoms, 16 k-points, spin-polarised): 23 min on 16 vCPUs (AMD EPYC).", "r²SCAN single point with Berry-phase polarisation, 68 runs (40 atoms, 3×3×3 k-mesh, spin-polarised): 40 s to 7.1 min each on 16 vCPUs, summing to 1.7 h.", "HSE06 single point (40 atoms, 4 k-points, spin-polarised): 1.8 min on 16 vCPUs (Intel Xeon).", "HSE06 DFPT permittivity and Born charges with their ground state (40 atoms, 4 k-points, further k-points of its own for the field's response, spin-polarised): 16 min on 32 vCPUs (Intel Xeon).", "PBEsol single point (40 atoms, 16 k-points, spin-polarised): 63 s on 4 vCPUs (AMD EPYC).", "PBEsol single point (40 atoms, 72 k-points, spin-polarised): 71 s on 16 vCPUs (AMD EPYC).", "PBEsol relaxation (40 atoms, 16 k-points, spin-polarised, 6 steps): 43 s on 16 vCPUs (AMD EPYC).", "PBEsol single point with band energies, 2 runs (40 atoms, 72 k-points, spin-polarised): 79 s (bands at 23 k-points) and 2.0 min (bands at 38 k-points) on 16 vCPUs (AMD EPYC).", "PBEsol DFPT Γ-point phonons, permittivity and Born charges with their ground state (40 atoms, 3×3×3 k-mesh, further k-points of its own for the field's response, spin-polarised): 30 min on 16 vCPUs (Intel Xeon).", "PBEsol single point with Berry-phase polarisation, 7 runs (40 atoms, 3×3×3 k-mesh, spin-polarised): 20 to 52 s each on 16 vCPUs, summing to 4.3 min.", "Together these used 54 vCPU-hours."]}}